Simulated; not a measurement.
{"formula": "Ca2PbSnTe4", "space_group": "P4/mmm", "property": "refractive index and optical absorption", "method": {"name": "r²SCAN+rVV10 by independent particles, moved to HSE06's gap, without excitons, local fields, phonons or spin–orbit coupling", "program": "dft", "known_error": "In our test on PbTe, whose gap spin–orbit coupling nearly closes, this method falsely made it a solar cell of 28% efficiency."}, "notes": ["The onsets share the error of HSE06's gap. In our tests on 56 compounds of Tl, Pb or Bi, HSE06 without spin–orbit coupling missed the measured gap by 0.5 eV on average, and was usually too wide.", "The remaining notes are on the crystal's structure and ground state.", "The ground state's two gaps alone don't show whether spin–orbit coupling has inverted the bands.", "Without spin–orbit coupling, the gap in r²SCAN+rVV10 of a compound of Pb, Bi or Po can be far wider than the real one, as it is in PbTe and Bi₂Te₃.", "With spin–orbit coupling a gap in r²SCAN+rVV10 is usually too narrow, unless the bands are inverted, so it needn't be nearer the real one than the gap without."], "caution": "Some of these results are doubtful; see the notes after them.", "values": {"refractive_index_at_long_wavelengths": 4.05, "electronic_permittivity": 16.4, "refractive_index_at_589_nm": 4.49, "refractive_index_at_589_nm_by_polarisation": {"across c": 3.99, "along c": 5.48}, "birefringence_at_long_wavelengths": 0.253, "birefringence_at_589_nm": 1.489, "abbe_number": null, "onset_of_direct_absorption_at_1_per_μm_eV": 0.9, "onset_above_band_gap_eV": 0.16, "onset_of_direct_absorption_at_10_per_μm_eV": 1.31, "direct_absorption_at_589_nm_per_μm": 70, "efficiency_of_an_ideal_solar_cell_0.5_μm_thick_by_direct_absorption_percent": 22.5}, "structure": {"cell": {"a": 4.518, "c": 12.788}, "sites": [["Ca", "2g", 0, 0, 0.2504], ["Pb", "1c", 0.5, 0.5, 0], ["Sn", "1d", 0.5, 0.5, 0.5], ["Te", "1a", 0, 0, 0], ["Te", "1b", 0, 0, 0.5], ["Te", "2h", 0.5, 0.5, 0.2529]], "relaxed_in": "r²SCAN+rVV10", "starting_structure": "a calculated one, made by putting other elements into a structure from the Materials Project or the Crystallography Open Database and relaxing it with the learned potential PET-OMat"}, "ground_state": {"method": "r²SCAN+rVV10", "program": "dft", "energy_above_hull_meV_per_atom": 9, "magnetic_order": "none"}, "notes_on_the_results": {"notes": ["Spin–orbit coupling takes much of HSE06's gap, so this spectrum, which lacks it, may be far from the real one.", "Every transition is moved up by 0.14 eV, which makes the least direct gap 0.75 eV, as in HSE06. That is also its band gap.", "The transition across r²SCAN+rVV10's least direct gap, at X, is allowed: its Kane energy 2|p|²/m is 1.49 eV, as a mean over polarisations (2.2 across c and 0.00 along c). Another strong transition lies only 0.11 eV higher, and isn't counted.", "Up to 8 eV, the mean ε₂, smoothed by 0.1 eV, has peaks of 23 at 2.1 eV, 23 at 2.5 eV and 10 at 4.8 eV.", "Light of 589 nm lies above the direct gap, so the index there is the real part of a complex one, which we haven't tested and which can change fast with the wavelength. The mean index doesn't rise from 656 nm to 486, where it is 4.84 and 3.37, so it has no Abbe number.", "Sunlight (AM1.5G) offers 58.0 mA/cm² above the band gap of 0.75 eV, of which a film 500 nm thick on a mirror, with no reflection at its front, absorbs 52.6. With only the radiative loss of a perfect absorber with that gap, a film's efficiency would be 22.5%.", "Spin–orbit coupling, which is left out, leaves little or no band gap, and may move the onsets too. A solar cell's efficiency could be far from this one."]}, "run_times": {"this_property": ["HSE06 single point with band energies (8 atoms, 72 k-points, bands at 3 k-points): 36 s on 16 vCPUs (Intel Xeon).", "r²SCAN+rVV10 single point with independent-particle optics (8 atoms, 128 k-points, 112 bands, k·p interpolation between the k-points): 2.6 min on 4 vCPUs (Intel Xeon).", "r²SCAN+rVV10 single point with independent-particle optics (8 atoms, 128 k-points, 1 k-point for the optics, 24 empty bands): 37 s on 4 vCPUs (Intel Xeon).", "Together these used 22 vCPU-minutes."]}}